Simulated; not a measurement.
{"formula": "Zr11Co4Zn9", "space_group": "Cmmm", "property": "Bader charges", "method": {"name": "r²SCAN, with Bader's analysis of the density", "program": "our DFT code", "known_error": "In our tests on over 100 crystals, our DFT code's and VASP's mean charges of an element differed by 0.01 e in the median, and by about 0.3 e at most, in perchlorates, where our DFT code's match a calculation with all the electrons."}, "notes": ["Sites are numbered by element in the order of the structure's list, and are given only where an element's atoms differ by 0.05 e or more.", "A Bader charge is not an oxidation state: in a salt it's usually smaller, and in an alloy it also counts how the atoms share the space.", "Our own script averages the atoms' charges, and gives any maximum of the density on a bond between two like atoms of a non-metal or metalloid to those atoms.", "Electrons between the atoms, as in an electride, count as an atom's unless the density has a maximum there.", "The remaining notes are on the crystal's structure and ground state.", "r²SCAN puts the magnetic metals Cr, Fe and Co too low in energy beside many of their compounds, so one that has been made can seem unstable, most of all where that element is among its competing phases.", "r²SCAN can give a metal moments that are too large, or that the real one lacks, and can choose the wrong order."], "structure": {"cell": {"a": 13.062, "b": 19.716, "c": 3.235}, "sites": [["Zr", "2a", 0, 0, 0], ["Zr", "4g", 0.3058, 0, 0], ["Zr", "4i", 0, 0.1623, 0], ["Zr", "4i", 0, 0.3707, 0], ["Zr", "8p", 0.241, 0.1694, 0], ["Co", "8q", 0.153, 0.3982, 0.5], ["Zn", "2c", 0.5, 0, 0.5], ["Zn", "8q", 0.1031, 0.2646, 0.5], ["Zn", "8q", 0.146, 0.0689, 0.5]], "relaxed_in": "r²SCAN", "starting_structure": "a calculated one from the Alexandria database"}, "values": {"mean_charges_e": {"Zr": 1.24, "Co": -1.44, "Zn": -0.87}, "charges_of_unlike_sites_e": {"Zr1": 1.09, "Zr2": 1.44, "Zr3": 0.97, "Zr4": 1.44, "Zr5": 1.21, "Zn1": -0.59, "Zn2": -0.91, "Zn3": -0.9}, "mean_basin_volumes_Å3": {"Zr": 15.9, "Co": 17.2, "Zn": 19.2}}, "ground_state": {"method": "r²SCAN", "program": "our DFT code", "energy_above_hull_meV_per_atom": 8, "magnetic_order": "ferromagnetic"}, "run_times": {"this_property": ["Our DFT code, r²SCAN single point with Bader charges, 2 runs (24 atoms, 288 k-points, spin-polarised): 5.7 to 18 min each on 16 vCPUs (Intel Xeon)."]}}